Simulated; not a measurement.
{"formula": "C40H20F8N4O8", "space_group": "P-1", "property": "orbital make-up of the electronic states", "method": {"name": "r²SCAN+rVV10, with Löwdin's projections of the states", "program": "our DFT code", "known_error": "In our tests on 61 crystals, our DFT code and VASP agreed within 0.05 eV on a centre and 1 point on a share nine times in ten, but another choice of orbitals often changes a share by 10 to 60% of itself, and typically moves a centre by 0.1 eV, or by 0.3 for an early metal's d and 0.7 for a metal's p."}, "notes": ["Our DFT code projects the states on free atoms' orbitals, made orthogonal by Löwdin's method, and our own script averages over energy, so counts and shares are approximate.", "A shell's centre is the mean energy of the middle 80% of its filled states, over all its element's atoms, and its marks are the means around their 10% and 90% points. Its count includes its share of the bonds, so a formally empty shell has one too.", "Energies are from the valence-band top, and states are counted down to −12 eV. A shell may have gaps between its marks, so its centre is a mean and needn't be a level. Weight in a distant band can pull a mark far out, and the centre too.", "The shares of the highest filled and the lowest empty state are means over any states that are degenerate with them. Those within 0.3 eV can differ, since a flatter band nearby can outweigh that state.", "The rest of the states lies in shells that aren't named, such as most elements' outer s, or in no orbital, as between the atoms.", "The remaining notes are on the crystal's structure and ground state.", "In a crystal of molecules, the gap in r²SCAN+rVV10 was typically 35 to 45% narrower than by G₀W₀ in our tests."], "caution": "Some of these results are doubtful; see the notes after them.", "values": {"filled_shells": {"C 2p": {"electrons_per_atom": 2.5, "centre_eV": -5.31, "lower_mark_eV": -9.7, "upper_mark_eV": -1.2}, "H 1s": {"electrons_per_atom": 0.6, "centre_eV": -6.2, "lower_mark_eV": -10.2, "upper_mark_eV": -3.5}, "O 2p": {"electrons_per_atom": 4.7, "centre_eV": -3.53, "lower_mark_eV": -7.6, "upper_mark_eV": -0.9}, "N 2p": {"electrons_per_atom": 3.5, "centre_eV": -5.24, "lower_mark_eV": -10.6, "upper_mark_eV": -0.9}, "F 2p": {"electrons_per_atom": 5.2, "centre_eV": -6.27, "lower_mark_eV": -9.5, "upper_mark_eV": -3.5}}, "shares_within_0.3_eV_of_the_valence_band_top_percent": {"C 2p": 60, "O 2p": 23, "F 2p": 11, "N 2p": 3, "the rest": 2}, "shares_within_0.3_eV_of_the_conduction_band_bottom_percent": {"C 2p": 75, "N 2p": 21, "O 2p": 1, "the rest": 3}, "shares_of_the_highest_filled_state_percent": {"C 2p": 75, "F 2p": 13, "N 2p": 5, "O 2p": 5, "the rest": 1}, "shares_of_the_lowest_empty_state_percent": {"C 2p": 72, "N 2p": 23, "the rest": 4}}, "structure": {"cell": {"a": 7.783, "b": 7.732, "c": 13.336, "alpha": 96.91, "beta": 97.26, "gamma": 90.23}, "sites": [["C", "2i", 0.0283, 0.1127, 0.1389], ["C", "2i", 0.0222, 0.732, 0.3074], ["C", "2i", 0.0262, 0.1112, 0.6388], ["C", "2i", 0.0551, 0.5663, 0.7654], ["C", "2i", 0.1118, 0.4102, 0.2054], ["C", "2i", 0.1048, 0.4031, 0.7163], ["C", "2i", 0.1497, 0.2466, 0.1556], ["C", "2i", 0.132, 0.8591, 0.8274], ["C", "2i", 0.1915, 0.7059, 0.2785], ["C", "2i", 0.1922, 0.0976, 0.614], ["C", "2i", 0.2348, 0.5509, 0.2293], ["C", "2i", 0.3098, 0.2378, 0.6454], ["C", "2i", 0.3333, 0.5592, 0.9973], ["C", "2i", 0.3362, 0.4379, 0.4624], ["C", "2i", 0.3599, 0.5856, 0.5326], ["C", "2i", 0.3635, 0.3882, 0.96], ["C", "2i", 0.4328, 0.8574, 0.0815], ["C", "2i", 0.4492, 0.1877, 0.3512], ["C", "2i", 0.4689, 0.6746, 0.0381], ["C", "2i", 0.4761, 0.3497, 0.4273], ["H", "2i", 0.0566, -0.0136, 0.1009], ["H", "2i", 0.0689, 0.9943, 0.3823], ["H", "2i", 0.2318, 0.9589, 0.8356], ["H", "2i", 0.2345, -0.0188, 0.5712], ["H", "2i", 0.2763, 0.2248, 0.1315], ["H", "2i", 0.2839, 0.8138, 0.2977], ["H", "2i", 0.2878, 0.6892, 0.7554], ["H", "2i", 0.3652, 0.5298, 0.2101], ["H", "2i", 0.4424, 0.2254, 0.6287], ["H", "2i", 0.5028, 1.0257, 0.2079], ["O", "2i", 0.331, 0.9485, 0.0359], ["O", "2i", 0.3632, 0.0666, 0.3724], ["O", "2i", 0.4791, 0.1017, 0.8289], ["O", "2i", 0.4807, 0.8083, 0.7306], ["N", "2i", 0.1689, 0.7031, 0.7823], ["N", "2i", 0.2689, 0.3871, 0.6949], ["F", "2i", 0.1694, 0.6089, 0.9976], ["F", "2i", 0.174, 0.381, 0.4291], ["F", "2i", 0.2189, 0.6665, 0.5617], ["F", "2i", 0.2267, 0.2838, 0.9249]], "relaxed_in": "r²SCAN+rVV10", "starting_structure": "a measured one from the Crystallography Open Database"}, "ground_state": {"method": "r²SCAN+rVV10", "program": "our DFT code", "energy_above_hull_meV_per_atom": 297, "magnetic_order": "none"}, "notes_on_the_results": {"notes": ["What a shell has below the lowest energy that is counted, as in the 2s bands of N, O and F, is left out, so its count can be short. That limit may run through a band here, so the marks and centres of H 1s and N 2p may depend on it.", "The remaining notes are on the crystal's structure and ground state.", "Its volume ends 6% smaller than in the measured structure from which it began. The calculation leaves out thermal and zero-point expansion."]}, "run_times": {"this_property": ["Our DFT code, r²SCAN+rVV10 single point with density of states (80 atoms, 48 k-points, 280-point k-mesh for the density of states): 6.9 min on 16 vCPUs (Intel Xeon)."]}}